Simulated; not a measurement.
{"property": "migration barrier of a dopant or an impurity", "host": "ZrSiO4", "host_structure": "zircon-type", "guest": "K", "defect": "interstitial K", "charge": 1, "unpaired_electrons": 0, "choice_of_charge": "Only this charge was tried. It needn't be the stable one at a given Fermi level.", "definition": "The highest point of the lowest path that was found on which the guest can travel without end in at least one direction, counted from the defect's lowest form (a form is a relaxed local minimum), at a fixed charge and spin. As for diffusion in equilibrium, the path needn't pass through that form, though a guest that starts there has to get out of it first. The guest may take a host atom's site while that atom stays beside it (within 3.3 Å for the lowest form, unless the path has a lower one, and about 4.7 Å on the way, or 0.3 Å more in the larger cell). It leaves out the energy to form the defect, and any trapping at others.", "method": "Plane-wave PAW DFT in our DFT code, on the host's r²SCAN lattice, with the supercell fixed and all atoms free. Forms were relaxed from many starts and joined by climbing-image elastic bands, in r²SCAN at 420 eV, in 96 sites with one mean-value k-point. The search then went on from its low forms and hops in 324 sites with the Γ point. In all it took 62 relaxations and 38 bands in r²SCAN. r²SCAN's barrier is from single points on the deciding structures, at 520 eV with one mean-value k-point. HSE06's adds to each of those the change from r²SCAN to HSE06 in the 96-site cell, where both relaxed the forms and the bands. HSE06 had no search of its own. The barrier has no spin polarisation. Single points at 420 eV, with the searches' k-points, then tested the lowest form and the highest saddle against r²SCAN's triplet and, if that lay under 2.5 eV above, against a start with opposite spins. Warnings about magnetism can come from those. A charged cell has a uniform background, and no correction, which would nearly cancel in a barrier. There is no zero-point, thermal, spin–orbit or added dispersion term.", "known_errors": "Against measured barriers of interstitials, r²SCAN missed 13 in covalent semiconductors, mostly silicon, by 0.11 eV on average (at worst 0.75 too low); 5 of H, Li and He in TiO₂, SnO₂ and In₂O₃ by 0.42 eV on average (at worst 1.15 too low); and 10 loosely measured ones, most in nitrides, by 0.43 eV on average (at worst 1.15 too low). HSE06 did about as well. None was of a halogen or in HfO₂, ZrO₂ or Al₂O₃, and a measured barrier can include trapping or be along a harder direction. The search can miss a lower form or path. A second one, with other random starts and twice the effort, moved 3 of 97 barriers by over 0.1 eV. VASP, on the same structures, came within 0.02 eV of 18 r²SCAN barriers of closed-shell defects in hosts with a gap, on average, and 0.11 at worst.", "migration_barrier_eV": {"r2SCAN": 0.05, "HSE06": 0.03}, "r2SCAN_barrier_is_for_travel": "along [0 0 1]", "directions": {"about": "These are r²SCAN's as relaxed, and those by extent count from form A. Directions and planes are in the conventional cell, and stand for their equivalents, which together may span more dimensions than one path does. All but the lowest had a lighter search, and so are upper bounds.", "r2SCAN_barriers_by_extent_of_travel_eV": {"along [0 0 1]": 0.05, "in all three dimensions": 2.16}}, "path": {"about": "Structures and energies here are r²SCAN's as relaxed, before the final single points, and energies count from form A. A letter stands for all of a form's copies by symmetry, and a hop may be taken either way. Up to five of the lowest forms are listed, with those on the path. Other atoms than those named may lie well off their sites.", "forms": {"A": {"r2SCAN_energy_eV": 0.0, "is": "K between the sites. Nearest to the guest are 4 O at 2.24 to 2.26 Å, 2 O at 2.53 to 2.55 Å, 1 Si at 2.60 Å and 1 Zr at 2.65 Å."}, "B": {"r2SCAN_energy_eV": 0.93, "is": "K between the sites. Nearest to the guest are 4 O at 2.22 to 2.40 Å and 1 O at 2.71 Å."}}, "hops": [{"hop": 1, "between": ["A", "A"], "largest_moves": "K by 1.6 Å", "r2SCAN_energies_along_it_eV": [0.0, 0.02, 0.05, 0.02, 0.0], "is_the_highest": true}], "a_sequence_of_hops_that_repeats": [1], "at_the_highest_saddle": "Nearest to the guest are 6 O at 2.22 to 2.42 Å, 2 Si at 2.65 Å and 2 Zr at 2.75 Å."}, "r2SCAN_as_relaxed_by_sites_in_the_supercell_eV": {"96": 0.06, "324": 0.05, "96, for the larger cell's form and saddle": 0.06}, "structures": {"about": "The cells are the host's r²SCAN ones. The atoms are those within 4.5 Å of the guest, in Å from it, as r²SCAN relaxed them. The saddle needn't lie beside the lowest form.", "space_group": "I4_1/amd (141)", "conventional_cell_ang": [[6.624, 0.0, 0.0], [0.0, 6.624, 0.0], [0.0, 0.0, 5.988]], "supercell_ang": [[-9.935, 9.935, 8.982], [9.935, -9.935, 8.982], [9.935, 9.935, -8.982]], "lowest_form": ["K 0.00 0.00 0.00", "O -0.45 2.15 0.43", "O 2.15 -0.46 -0.48", "O -0.55 -1.94 1.02", "O -1.91 -0.56 -1.08", "O 1.68 0.48 1.83", "O 0.49 1.66 -1.88", "Si -1.84 -1.85 -0.03", "Zr 1.88 1.87 -0.03", "Si -1.66 1.83 1.47", "O -1.54 0.48 2.39", "Si 1.83 -1.67 -1.52", "Zr 1.83 -1.73 1.50", "Zr -1.71 1.82 -1.56", "O 0.49 -1.56 -2.45", "O -2.86 1.73 0.37", "O 1.74 -2.87 -0.42", "O -2.96 -1.75 1.10", "O -1.75 -2.97 -1.16", "O 0.50 -1.63 3.33", "Zr -1.64 -1.66 2.95", "O -1.62 0.48 -3.39", "Si 1.70 1.68 2.95", "Zr -1.65 -1.65 -3.00", "Si 1.68 1.69 -3.00", "O 1.79 2.93 1.90", "O 2.93 1.78 -1.95", "O 1.74 3.85 -0.45", "O 3.86 1.73 0.40", "O -1.75 2.95 2.63", "O 2.95 -1.75 -2.68", "O 3.86 -1.69 1.10", "O -1.68 3.85 -1.15", "O 0.47 1.71 4.00", "O 1.72 0.46 -4.05"], "highest_saddle": ["K 0.00 0.00 0.00", "O -2.14 -0.50 0.30", "O 2.14 -0.50 -0.30", "O -0.46 1.96 -1.18", "O 0.46 1.96 1.18", "O -0.53 -1.60 -1.74", "O 0.53 -1.60 1.74", "Si -1.87 -1.71 -0.77", "Si 1.87 -1.71 0.77", "Zr 1.80 1.93 -0.77", "Zr -1.80 1.93 0.77", "O 1.61 0.55 -2.57", "O -1.61 0.55 2.57", "Zr 1.73 -1.62 -2.24", "Zr -1.73 -1.62 2.25", "Si -1.68 1.81 -2.24", "Si 1.68 1.81 2.24", "O 1.71 -2.87 -0.35", "O -1.71 -2.87 0.35", "O -2.90 1.82 -1.16", "O 2.90 1.82 1.16", "O -1.67 0.54 -3.25", "O 1.67 0.54 3.25", "O -2.97 -1.74 -1.92", "O 2.97 -1.74 1.92", "O 1.71 3.92 -0.35", "O -1.71 3.92 0.35", "O 1.71 2.98 -2.67", "O -1.71 2.98 2.67", "O -3.80 1.78 1.18", "O 3.80 1.78 -1.18", "Zr -1.67 -1.57 -3.74", "Zr 1.67 -1.57 3.74", "Si 1.65 1.72 -3.71", "Si -1.65 1.72 3.71", "O 0.44 -1.55 -4.12", "O -0.44 -1.55 4.12"]}, "warnings_in_any_run_including_those_set_aside": {"cutoff_below_recommended": "The cutoff of 420 eV is below the recommended 500 eV.", "changed_orbitals": "An atom's p, d or f electrons moved to other orbitals or atoms between two SCF runs.", "neb_end_point": "The first end point is at least 0.302 eV higher than another geometry on the same side of the energy maximum, so the barrier from this end point is underestimated."}, "run_times": ["a first look at one charge, with several r²SCAN relaxations side by side, in our DFT code (97 atoms): 182 s on 16 vCPUs (AMD EPYC).", "a stretch of the search, which is many r²SCAN relaxations and elastic bands, in our DFT code, 2 runs (97 to 325 atoms): 1,052 to 3,227 s each on 16 vCPUs (AMD EPYC).", "r²SCAN single point, in our DFT code, 2 runs (97 atoms): 23 s each on 16 vCPUs (AMD EPYC).", "r²SCAN single point, at the higher cutoff and on the finer mesh, in our DFT code, 2 runs (325 atoms): 78 to 126 s each on 16 vCPUs (AMD EPYC).", "relaxations in r²SCAN and then in HSE06, in our DFT code (97 atoms): 70 s on 16 vCPUs (AMD EPYC).", "elastic bands in r²SCAN and then in HSE06, with their ends' relaxations, in our DFT code (97 atoms): 382 s on 16 vCPUs (AMD EPYC).", "HSE06 single point, in our DFT code (97 atoms): 48 s on 16 vCPUs (AMD EPYC).", "r²SCAN single points that test a closed shell against spin-polarised states, in our DFT code, 3 runs (97 to 325 atoms): 55 to 254 s each on 16 vCPUs (AMD EPYC)."]}